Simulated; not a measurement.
{"material": "amorphous Er₀.₅Si₀.₅O₁.₀₇N₀.₄₆ on GaN", "family": "amorphous insulators on GaN and silicon carbide", "design": {"channel": "GaN", "host": "Si", "guest": "Er", "share": 0.5, "nitrogen": 0.3}, "what": "one cell of amorphous Er₀.₅Si₀.₅O₁.₀₇N₀.₄₆", "formula": "Er22N20O47Si22", "method": "Quenched from the melt with the learned potential PET-MAD, which also gave the vibrations, and relaxed with its cell in r²SCAN (our DFT code). The gap with vibrations is from one snapshot, so its difference from the gap at rest is noisy. A gap is at Γ. It passes over one filled level for every 20 anions, and up to as many empty ones that are spread over fewer than ten atoms. The optical permittivity is from r²SCAN in VASP.", "check_against_measurements": {"summary": "Barriers for holes were compared with 18 photoemission values from three groups, mostly of simple oxides on GaN. A change of insulator within one group's values was 0.63 eV off, against 1.03 eV for predicting no change, but among the metal oxides alone it was hardly better than predicting no change. Barriers for electrons failed the same check (1.6 eV off, no better than no change), and oxynitrides, the interface's own dipole and the other properties are unchecked.", "properties": {"barrier for holes": {"bar": "missed, with an error in a change of 0.63 eV, where 0.5 was allowed and predicting no change gives 1.03", "least_change_taken_as_resolved": "0.65 eV"}}, "failed": {"barrier for electrons": "an error in a change of 1.63 eV, against a bar of 0.50 and 1.60 for predicting no change"}}, "known_limit": "Against 12 measured cases on GaN and SiC, ten of this method's conduction edges were within about 0.8 eV, as often high as low. MgO's was about 3 eV too low, and that of an oxide of Al and Ti 1.5 eV too high. So a change in the barrier for electrons between insulators was no better than predicting none. Where our DFT code holds a lanthanide's 4f shell in the core, it uses pslibrary's PAW files with an added f projector. That projector was set by agreement with VASP, so a repeat in VASP isn't wholly independent.", "caveats": ["The learned potential treated Er as Y. DFT has Er with its 4f shell in the core, so the edges leave out any 4f levels.", "By our own rule, a cell is partly crystallised if its cations' strongest Bragg peak is over half a perfect crystal's. Glassy ones have 0.15 to 0.4 of it, and some lie between.", "The hybrid's gaps of these glasses can miss those of real films by about 2 eV either way. Silica's is 9.9 eV against a measured 8.9 (Afanas'ev and Stesmans, 2000), and MgO's barriers on GaN are 2.3 eV for holes and 0.1 for electrons, against a measured 1.2 and 2.8 (Supardan and colleagues, 2019)."], "quench_ps": 13.8, "partly_crystallised": false, "density_g_cm3": 6.043, "optical_permittivity_zz": 3.512, "gap_ev": {"r2scan": 3.831, "hse06": 4.753, "dielectric_dependent_pbe0": 5.788, "dielectric_dependent_pbe0_with_vibrations": 5.581}, "cations": {"Er": {"anions_around": 6.682, "median_bond_angstrom": 2.324}, "Si": {"anions_around": 4.0, "median_bond_angstrom": 1.674}}, "largest_force_left_ev_angstrom": 0.033, "structure_from_learned_potential": {"lattice_angstrom": [[11.477, 0.0, 0.0], [0.0, 11.477, 0.0], [0.0, 0.0, 11.477]], "sites_fractional": [["Er", 0.2489, 0.9228, 0.8657], ["O", 0.7599, 0.9285, 0.5915], ["Si", 0.0911, 0.7811, 0.0088], ["O", 0.6387, 0.1503, 0.3461], ["Si", 0.8921, 0.274, 0.3094], ["Er", 0.6474, 0.7111, 0.2671], ["Er", 0.644, 0.2243, 0.1788], ["N", 0.7934, 0.3409, 0.2186], ["O", 0.1958, 0.0411, 0.251], ["N", 0.0573, 0.8757, 0.9], ["O", 0.4793, 0.2697, 0.07], ["Si", 0.3127, 0.0195, 0.3392], ["Si", 0.4866, 0.3137, 0.931], ["O", 0.3627, 0.8899, 0.3013], ["O", 0.1161, 0.6257, 0.7457], ["N", 0.2797, 0.021, 0.4814], ["N", 0.5154, 0.7238, 0.6304], ["Si", 0.9715, 0.5392, 0.9734], ["O", 0.1872, 0.6092, 0.2942], ["Er", 0.1233, 0.4095, 0.351], ["O", 0.3028, 0.9496, 0.0586], ["N", 0.3473, 0.3406, 0.8777], ["Er", 0.9822, 0.7235, 0.2359], ["Er", 0.5449, 0.6055, 0.0024], ["N", 0.9779, 0.4498, 0.644], ["O", 0.498, 0.7502, 0.1505], ["O", 0.7833, 0.5746, 0.6507], ["O", 0.3991, 0.3838, 0.6427], ["O", 0.4713, 0.5026, 0.4508], ["O", 0.8556, 0.1426, 0.3565], ["Si", 0.6149, 0.098, 0.905], ["Si", 0.8588, 0.4803, 0.7251], ["O", 0.579, 0.4265, 0.9401], ["O", 0.311, 0.7147, 0.4696], ["O", 0.7572, 0.8814, 0.9938], ["Er", 0.0877, 0.2792, 0.06], ["Er", 0.7244, 0.9895, 0.4106], ["O", 0.7429, 0.1465, 0.6138], ["Si", 0.969, 0.8099, 0.4882], ["N", 0.1147, 0.8452, 0.1448], ["N", 0.5674, 0.2225, 0.8408], ["N", 0.9444, 0.3483, 0.4257], ["Si", 0.1889, 0.6575, 0.4308], ["Er", 0.3777, 0.3133, 0.2328], ["O", 0.2807, 0.3239, 0.4198], ["O", 0.5231, 0.025, 0.9809], ["Er", 0.4373, 0.8578, 0.505], ["Er", 0.9198, 0.2522, 0.6055], ["Si", 0.7744, 0.0287, 0.6914], ["Si", 0.471, 0.7464, 0.7705], ["O", 0.8995, 0.5496, 0.2619], ["Er", 0.0233, 0.0616, 0.3479], ["N", 0.2703, 0.2178, 0.6387], ["O", 0.6271, 0.8101, 0.4238], ["Si", 0.1776, 0.978, 0.1204], ["Er", 0.4818, 0.9499, 0.1432], ["Er", 0.8407, 0.5088, 0.4658], ["O", 0.0864, 0.4577, 0.9653], ["Er", 0.2562, 0.542, 0.9033], ["O", 0.6758, 0.5586, 0.3715], ["N", 0.0566, 0.1022, 0.5444], ["O", 0.2079, 0.3641, 0.1856], ["O", 0.8094, 0.7875, 0.1979], ["N", 0.0062, 0.8567, 0.6194], ["N", 0.4865, 0.2357, 0.5027], ["O", 0.7827, 0.7912, 0.7825], ["N", 0.7903, 0.3524, 0.7411], ["N", 0.4169, 0.1163, 0.2892], ["O", 0.0163, 0.2413, 0.2385], ["N", 0.9961, 0.6706, 0.0311], ["O", 0.6942, 0.5609, 0.1342], ["O", 0.2255, 0.7324, 0.9753], ["O", 0.0841, 0.756, 0.4163], ["Si", 0.689, 0.8563, 0.8671], ["N", 0.9153, 0.0543, 0.7385], ["Si", 0.5897, 0.4464, 0.4017], ["Si", 0.807, 0.4823, 0.1742], ["Si", 0.7835, 0.9108, 0.1317], ["O", 0.8749, 0.7048, 0.4771], ["O", 0.5531, 0.3729, 0.2843], ["Si", 0.1078, 0.5159, 0.6543], ["Si", 0.5126, 0.1319, 0.4073], ["O", 0.2013, 0.4304, 0.73], ["O", 0.1158, 0.0787, 0.0401], ["O", 0.5393, 0.0115, 0.4765], ["O", 0.8987, 0.552, 0.8478], ["O", 0.9252, 0.9056, 0.3908], ["O", 0.373, 0.8504, 0.7546], ["O", 0.1653, 0.0156, 0.7073], ["Er", 0.7048, 0.742, 0.5968], ["Er", 0.3055, 0.7118, 0.1614], ["O", 0.8926, 0.9966, 0.136], ["N", 0.5703, 0.769, 0.8797], ["Si", 0.3013, 0.3278, 0.7402], ["N", 0.6829, 0.0002, 0.8097], ["Er", 0.9314, 0.0442, 0.9493], ["O", 0.7159, 0.1479, 0.001], ["Er", 0.7711, 0.3206, 0.9259], ["Er", 0.3857, 0.5783, 0.5939], ["Si", 0.2042, 0.0934, 0.585], ["Er", 0.617, 0.2854, 0.6513], ["N", 0.1667, 0.5425, 0.5197], ["O", 0.9408, 0.2316, 0.9535], ["O", 0.6795, 0.3881, 0.4973], ["O", 0.4032, 0.6207, 0.8038], ["Er", 0.9685, 0.7481, 0.7823], ["O", 0.8757, 0.4611, 0.0464], ["O", 0.3687, 0.5652, 0.0607], ["Si", 0.358, 0.2875, 0.5333], ["Si", 0.0238, 0.9987, 0.6546], ["O", 0.6684, 0.9567, 0.2031]]}, "structure_after_r2scan": {"lattice_angstrom": [[11.434, 0.125, -0.452], [0.125, 11.551, 0.002], [-0.452, 0.002, 11.109]], "sites_fractional": [["Er", 0.2491, 0.9247, 0.8663], ["O", 0.7534, 0.9232, 0.6019], ["Si", 0.1044, 0.7761, 0.9913], ["O", 0.5988, 0.1084, 0.3184], ["Si", 0.8945, 0.2884, 0.2891], ["Er", 0.6661, 0.716, 0.2584], ["Er", 0.6544, 0.2308, 0.1932], ["N", 0.7928, 0.3567, 0.192], ["O", 0.1655, 0.0272, 0.2563], ["N", 0.0564, 0.8733, 0.8863], ["O", 0.4826, 0.2627, 0.082], ["Si", 0.2869, 0.0103, 0.3492], ["Si", 0.4861, 0.3127, 0.9405], ["O", 0.3424, 0.8798, 0.3236], ["O", 0.1066, 0.6236, 0.7419], ["N", 0.2613, 0.0201, 0.4957], ["N", 0.5154, 0.7275, 0.6368], ["Si", 0.9824, 0.5324, 0.9544], ["O", 0.1885, 0.6188, 0.2922], ["Er", 0.1204, 0.4142, 0.3352], ["O", 0.3048, 0.9518, 0.0703], ["N", 0.344, 0.3468, 0.8845], ["Er", 0.012, 0.7077, 0.2139], ["Er", 0.5367, 0.6057, 0.001], ["N", 0.9703, 0.4381, 0.6467], ["O", 0.4987, 0.761, 0.1586], ["O", 0.7743, 0.565, 0.6298], ["O", 0.4135, 0.3751, 0.6521], ["O", 0.5286, 0.4879, 0.4996], ["O", 0.8298, 0.1669, 0.3276], ["Si", 0.6119, 0.0963, 0.916], ["Si", 0.8497, 0.4765, 0.7212], ["O", 0.575, 0.4247, 0.956], ["O", 0.2974, 0.6964, 0.5005], ["O", 0.7816, 0.8838, 0.9965], ["Er", 0.0918, 0.2692, 0.0471], ["Er", 0.7103, 0.9751, 0.4181], ["O", 0.7237, 0.1432, 0.6092], ["Si", 0.9701, 0.8242, 0.4891], ["N", 0.125, 0.8366, 0.1322], ["N", 0.5637, 0.2227, 0.8463], ["N", 0.9564, 0.3522, 0.412], ["Si", 0.1734, 0.6592, 0.4338], ["Er", 0.3813, 0.3045, 0.2426], ["O", 0.2898, 0.3539, 0.4213], ["O", 0.522, 0.0232, 0.9901], ["Er", 0.3984, 0.8627, 0.5353], ["Er", 0.8905, 0.2613, 0.5774], ["Si", 0.7654, 0.0308, 0.6957], ["Si", 0.4731, 0.7523, 0.7777], ["O", 0.9203, 0.5481, 0.2534], ["Er", 0.9934, 0.0666, 0.3317], ["N", 0.2677, 0.2272, 0.6326], ["O", 0.6475, 0.8033, 0.4182], ["Si", 0.1739, 0.9725, 0.119], ["Er", 0.4866, 0.9624, 0.1615], ["Er", 0.8768, 0.5238, 0.4636], ["O", 0.0887, 0.4392, 0.9413], ["Er", 0.2518, 0.5455, 0.9028], ["O", 0.6971, 0.555, 0.3682], ["N", 0.0388, 0.1153, 0.544], ["O", 0.2121, 0.3558, 0.1792], ["O", 0.8377, 0.7751, 0.2008], ["N", 0.0245, 0.8743, 0.6202], ["N", 0.4843, 0.226, 0.4968], ["O", 0.7795, 0.7851, 0.7852], ["N", 0.7803, 0.3562, 0.7518], ["N", 0.3787, 0.1078, 0.2951], ["O", 0.0128, 0.2425, 0.2217], ["N", 0.0338, 0.6533, 0.0184], ["O", 0.7053, 0.5787, 0.1191], ["O", 0.2423, 0.7425, 0.9593], ["O", 0.0773, 0.7702, 0.4065], ["Si", 0.6946, 0.8556, 0.8717], ["N", 0.9084, 0.0561, 0.7437], ["Si", 0.6244, 0.442, 0.4102], ["Si", 0.8178, 0.4945, 0.1571], ["Si", 0.8025, 0.9014, 0.1427], ["O", 0.8886, 0.7147, 0.5114], ["O", 0.5597, 0.3736, 0.2949], ["Si", 0.0947, 0.515, 0.6466], ["Si", 0.4911, 0.1111, 0.4088], ["O", 0.2174, 0.448, 0.708], ["O", 0.114, 0.073, 0.0293], ["O", 0.5213, 0.9916, 0.483], ["O", 0.8991, 0.5648, 0.832], ["O", 0.903, 0.9222, 0.4012], ["O", 0.369, 0.8545, 0.7481], ["O", 0.1612, 0.0409, 0.7227], ["Er", 0.701, 0.7369, 0.595], ["Er", 0.314, 0.7234, 0.1626], ["O", 0.9072, 0.9928, 0.1557], ["N", 0.5753, 0.7754, 0.893], ["Si", 0.3045, 0.3338, 0.7387], ["N", 0.6821, 0.0016, 0.8179], ["Er", 0.9264, 0.0374, 0.9503], ["O", 0.7133, 0.1459, 0.0211], ["Er", 0.7671, 0.3152, 0.9405], ["Er", 0.4118, 0.5716, 0.6062], ["Si", 0.1888, 0.1064, 0.5889], ["Er", 0.6147, 0.2932, 0.6527], ["N", 0.1092, 0.5487, 0.4985], ["O", 0.9304, 0.2213, 0.9592], ["O", 0.7228, 0.3616, 0.4899], ["O", 0.4111, 0.624, 0.8125], ["Er", 0.9653, 0.7541, 0.7582], ["O", 0.8848, 0.4682, 0.0309], ["O", 0.3683, 0.571, 0.0665], ["Si", 0.3617, 0.2874, 0.5334], ["Si", 0.0182, 0.0143, 0.6601], ["O", 0.6821, 0.9282, 0.2066]]}, "run_times": ["r²SCAN and HSE06 on the channel's crystal in our DFT code (4 atoms): 11 s on 16 vCPUs (Intel Xeon).", "melt, quench and vibrations of the glass with PET-MAD, 6 runs (111 atoms): 988 to 1,583 s each on 4 vCPUs (AMD EPYC, Intel Xeon).", "r²SCAN relaxation of the glass in our DFT code, 6 runs (111 atoms): 301 to 772 s each on 16 vCPUs (Intel Xeon).", "levels of the glass in our DFT code, once with HSE06 and twice with dielectric-dependent PBE0, 6 runs (111 atoms): 330 to 475 s each on 16 vCPUs (Intel Xeon).", "melt and quench of the insulator on the channel with PET-MAD, 10 runs (292 atoms): 829 to 1,209 s each on 16 vCPUs (AMD EPYC, Intel Xeon).", "r²SCAN relaxation of the stack in our DFT code, 10 runs (382 atoms): 463 to 908 s each on 16 vCPUs (Intel Xeon)."]}